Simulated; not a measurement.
{"formula": "LiAmSe2", "space_group": "R-3m", "property": "orbital make-up of the electronic states", "method": {"name": "r²SCAN, with Löwdin's projections of the states", "program": "our DFT code", "known_error": "In our tests on 61 crystals, our DFT code and VASP agreed within 0.05 eV on a centre and 1 point on a share nine times in ten, but another choice of orbitals often changes a share by 10 to 60% of itself, and typically moves a centre by 0.1 eV, or by 0.3 for an early metal's d and 0.7 for a metal's p."}, "notes": ["Our DFT code projects the states on free atoms' orbitals, made orthogonal by Löwdin's method, and our own script averages over energy, so counts and shares are approximate.", "A shell's centre is the mean energy of the middle 80% of its filled states, over all its element's atoms, and its marks are the means around their 10% and 90% points. Its count includes its share of the bonds, so a formally empty shell has one too.", "Energies are from the Fermi level, and states are counted down to −12 eV, or −17 for Am 6d and Se 4p. A shell may have gaps between its marks, so its centre is a mean and needn't be a level. Weight in a distant band can pull a mark far out, and the centre too.", "In reality the 5f states of Am are much changed by spin–orbit coupling and by correlation, which are left out, so their figures are only a rough guide.", "Densities of states are of both spins, and are converged to about 5%, except beside narrow peaks and in dips. Those at the Fermi level are averaged over about 0.1 eV, so beside a steep edge they take in its tail.", "The rest of the states lies in shells that aren't named, such as most elements' outer s, or in no orbital, as between the atoms. Most metals' empty p shells aren't projected on, so their neighbours' counts and shares take in part of that weight.", "The d shell of Am is wide enough to take in part of the neighbours' states, so its weight in the filled states and at the Fermi level can be too high.", "These states are calculated without spin–orbit coupling, which would split Se 4p.", "The remaining notes are on the crystal's structure and ground state.", "Nearly all the compounds of Am from which the hull is built are copies of like elements' compounds, so a missing competing phase is likelier than usual.", "A partly filled 5f shell has several states in r²SCAN, and a calculation can end in one that is up to 0.1 eV per atom above the lowest, with another gap and another ranking of the magnetic orders. In our tests against measurement, r²SCAN bound trivalent americium too weakly, by about 0.8 eV for each Am atom, and tetravalent by 0.4. So it can make americium divalent where it really isn't.", "The ground state's moments on americium are the spins alone, without the orbital moments that spin–orbit coupling brings. In trivalent americium, the usual kind, the orbital moment cancels the spin, so americium may really have no moment.", "r²SCAN puts the filled 5f levels of americium too high and the empty ones too low, which can close a gap, and then makes its magnetic order unreliable.", "r²SCAN can give a metal moments that are too large, or that the real one lacks, and can choose the wrong order."], "values": {"filled_shells": {"Am 6d": {"electrons_per_atom": 2.0, "centre_eV": null, "lower_mark_eV": null, "upper_mark_eV": -1.5}, "Am 5f": {"electrons_per_atom": 6.5, "centre_eV": -0.73, "lower_mark_eV": -1.7, "upper_mark_eV": -0.3}, "Se 4p": {"electrons_per_atom": 4.6, "centre_eV": -2.35, "lower_mark_eV": -3.6, "upper_mark_eV": -1.3}}, "states_at_the_fermi_level_per_eV_per_atom": 0.64, "mean_states_per_eV_per_atom_in_ranges_from_the_fermi_level": {"−1.5 to 0 eV": 1.21, "−0.3 to 0 eV": 0.68, "0 to 0.3 eV": 0.51, "0 to 1.5 eV": 0.17}, "shares_at_the_fermi_level_percent": {"Am 5f": 68, "Se 4p": 26, "Am 6d": 3, "the rest": 2}, "states_at_the_fermi_level_per_eV_per_atom_of_its_element": {"Am 6d": 0.089, "Am 5f": 1.76, "Se 4p": 0.34}}, "structure": {"cell": {"a": 4.18, "c": 19.181}, "sites": [["Li", "3a", 0, 0, 0], ["Am", "3b", 0, 0, 0.5], ["Se", "6c", 0, 0, 0.2515]], "relaxed_in": "r²SCAN", "starting_structure": "a guess, made by putting other elements into another crystal's structure, with its cell estimated from like compounds, by learned potentials and a fit to DFT's volumes"}, "ground_state": {"method": "r²SCAN", "program": "our DFT code", "energy_above_hull_meV_per_atom": 14, "magnetic_order": "ferromagnetic"}, "notes_on_the_results": {"notes": ["Part of Am 6d lies far down, among the s bands, which pull its lower mark down to −12.4 eV, and can pull its centre too, which comes out at −4.23 eV, so neither is given as a value.", "Within 1.5 eV of the Fermi level the density of states, per eV and atom and averaged over about 0.1 eV, is highest (2.79) at −0.65 eV. It stays above half of that from −0.93 to −0.43 eV. Unaveraged, it is under 0.002, as in a gap or a very light band, from about +1.02 to +1.57 eV."]}, "run_times": {"this_property": ["Our DFT code, r²SCAN single point with density of states (4 atoms, 10×10×10 k-mesh, 18×18×18 k-mesh for the density of states, spin-polarised): 40 s on 16 vCPUs (Intel Xeon)."]}}